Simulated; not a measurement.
{"formula": "La6PdAg2", "space_group": "Amm2", "property": "plasma frequency and Fermi velocity", "method": {"name": "r²SCAN", "program": "The DFT code and BoltzTraP2 26.3.1", "known_error": "In our tests on 28 metals, its plasma frequencies missed the measured ones by 13% in the median and were mostly too high, most of all in the magnets Fe and FeSn, at 1.7 and 2.6 times the measured."}, "notes": ["BoltzTraP2 interpolated the bands from 2364 irreducible k-points. The sums over the Fermi surface are at 300 K, without spin–orbit coupling. The plasma frequency is Drude's, unscreened. All electrons are taken to have one mean free path λ, which isn't calculated. Correlations that make electrons heavier are left out.", "These are the figures of the magnetic order that is given, and can change much with that order."], "caution": "The crystal's structure or ground state is in some doubt; see the notes after the results.", "values": {"plasma_frequency_eV": 1.83, "rms_fermi_velocity_1e5_m_per_s": 2.05, "resistivity_times_mean_free_path_1e-16_ohm_m2": 33.4, "lowest_plasma_frequency_eV": 1.62, "highest_plasma_frequency_eV": 2.15, "resistivity_times_mean_free_path_along_best_axis_1e-16_ohm_m2": 25.9, "resistivity_times_mean_free_path_along_worst_axis_1e-16_ohm_m2": 40.1, "spin_polarisation_of_current_percent": 13}, "structure": {"cell": {"a": 3.988, "b": 15.681, "c": 8.788}, "sites": [["La", "2a", 0, 0, 0], ["La", "2b", 0.5, 0, 0.3371], ["La", "4d", 0, 0.2026, 0.3709], ["La", "4e", 0.5, 0.1251, 0.7019], ["Pd", "2a", 0, 0, 0.5927], ["Ag", "4e", 0.5, 0.1657, 0.0768]], "relaxed_in": "r²SCAN", "starting_structure": "a calculated one from the Alexandria database"}, "ground_state": {"method": "r²SCAN", "program": "dft", "energy_above_hull_meV_per_atom": 37, "magnetic_order": "ferromagnetic", "kind_of_order_is_decided_in_this_method": false}, "notes_on_the_results": {"notes": ["The plasma frequency is 2.15 eV along a, 1.68 along b and 1.62 along c, with a root mean square of 1.83.", "The resistivity times λ is 25.9 × 10⁻¹⁶ Ω m² along a, 38.2 along b and 40.1 along c, with a harmonic mean of 33.4.", "The mean plasma frequency is 1.37 eV for the majority spin and 1.21 eV for the minority spin, which add in squares. In these sums the two spins have 0.36 and 0.58 states per eV and atom, with root-mean-square velocities of 2.49 and 1.72 × 10⁵ m/s. With one relaxation time, the current's spin polarisation is 13%, in favour of the majority spin.", "The remaining notes are on the crystal's structure and ground state.", "The crystal's relaxation began in space group P-62m with 9 atoms in the primitive cell, and didn't keep that symmetry.", "The magnetic order is undecided, since the lowest states are too close to rank with confidence. DFT often gives a metal weak moments that the real one lacks, so this one's may not be real."]}, "run_times": {"this_property": ["r²SCAN single point with band energies, 13 runs (9 atoms, 468 k-points, spin-polarised): from 78 s (bands at 132 k-points) to 4.9 min (bands at 320 k-points) on 16 vCPUs, summing to 34 min.", "BoltzTraP2, band interpolation and Boltzmann transport, 5 runs (9 atoms): from 4 s (18 bands, 60 irreducible k-points) to 37 s (20 bands, 2,364 irreducible k-points) on 4 vCPUs (AMD EPYC), summing to 62 s.", "Together these used 9.3 vCPU-hours."]}}